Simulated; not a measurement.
{"formula": "Te2SeO7", "space_group": "Pmn2_1", "property": "point defect", "of": {"defect": "interstitial Li"}, "method": {"name": "HSE06 supercell at one k-point, with the atoms held where r²SCAN+rVV10 left them after a search in PBEsol, and corrected for its size", "program": "VASP 6.6.1, with our DFT code for the band gap and the permittivities, and pydefect 0.10.1 for the correction"}, "notes": ["Charges from +1 to −1 were calculated, in a supercell of 80 atoms whose images lie 11.3 Å apart. There, at one mean-value k-point, away from Γ, VASP relaxed seven defect structures with PBEsol, and then, with r²SCAN+rVV10, the best at each charge that the defect held. A relaxation stops, often at its first step in the second functional, once it is predicted to gain under 4 meV more in the first or 8 meV in the second, and that gain is counted. One that runs out of steps may have up to 50 meV left. The size correction (after Kumagai and Oba) uses a static permittivity of 12.2 to 15.3 by axis.", "Only its likeliest places were calculated, so a lower one may have been missed. Only the nearest neighbours are listed, so longer bonds may be left out.", "The remaining notes are on the crystal's structure and ground state.", "The gap in r²SCAN+rVV10 is typically 20 to 30% too narrow, by our tests."], "caution": "Some of these results are doubtful; see the notes after them.", "values": {"host_band_gap_eV": 4.55, "stable_charges": [1], "further_charges_may_be_stable": true, "transition_levels": []}, "structure": {"cell": {"a": 8.577, "b": 7.371, "c": 4.768}, "sites": [["Te", "4b", 0.2062, 0.1709, 0], ["Se", "2a", 0, 0.4595, 0.4315], ["O", "2a", 0, 0.103, 0.1293], ["O", "2a", 0, 0.3027, 0.6792], ["O", "2a", 0, 0.6649, 0.5561], ["O", "4b", 0.1588, 0.431, 0.2363], ["O", "4b", 0.2147, 0.9165, 0.8469]], "relaxed_in": "r²SCAN+rVV10", "starting_structure": "a calculated one from the Open Quantum Materials Database"}, "ground_state": {"method": "r²SCAN+rVV10", "program": "our DFT code", "energy_above_hull_meV_per_atom": 37, "magnetic_order": "none"}, "notes_on_the_results": {"notes": ["VASP then ran HSE06 on four of the defect's structures and on the perfect cell, with the atoms held. Those are the states that were stable in r²SCAN or might become so, and the hybrid hasn't tested any other charge. The valence-band top is the perfect cell's highest level, moved by r²SCAN's step from its k-point to the true top, and the gap of 4.5 eV is HSE06's by our DFT code. These values leave out spin–orbit coupling, which narrows the ground state's gap by 0.04 eV.", "The study in r²SCAN has these doubts. A charge more negative than 0 would be unusual for this defect, and isn't counted. Whether a charge more negative than +1 is stable isn't known, since that turns on an energy that this method can't give. The hybrid ran only on its structures, so a level beside a charge of −1 isn't settled here either.", "As the Fermi level rises through the gap, the defect's charge seems to go from +1 to −1. (+1/−1) isn't settled, and came out 2.35 eV above the valence-band top and 2.20 eV below the conduction-band bottom. It takes more than one electron at once (negative U), and there the charge 0 lies 0.88 eV higher.", "Counting from the valence-band top, the study from r²SCAN+rVV10's energies, in the same gap, has (+1/−1) at 2.17 eV. Not all of that study's levels are settled.", "At a charge of +1, it has 4 O at 2.00 to 2.26 Å. At a charge of −1, it has 4 O at 1.96 to 2.22 Å, and one O atom has moved 1.1 Å away from it.", "At a charge of −1, HSE06 leaves a force of 0.9 eV/Å, net of any in the perfect cell, on an atom, so that state might gain up to some tenths of an eV by relaxing.", "At a charge of −1 the defect has more electrons than its kind usually holds. The extra electrons may be trapped on the host's atoms beside it, and no run shows whether they would be lower if trapped far away.", "HSE06 often makes so wide a gap too narrow, by a few tenths of an eV or, in the widest, by over 2 eV, so levels may lie further from one edge or both than is given, and one just inside the true gap may be missed."], "on_the_method": {"known_error": "This sort of defect wasn't checked systematically, but donors' levels deeper than 0.1 eV were 0.3 eV from measured ones on average, and anion vacancies' 0.5 eV."}}, "run_times": {"this_property": ["Our DFT code, r²SCAN single point, 2 runs (20 atoms): 11 s (45 k-points) and 34 s (144 k-points) on 4 vCPUs (Intel Xeon).", "Our DFT code, r²SCAN single point with band energies, 2 runs (20 atoms, 45 k-points): 14 s (bands at 47 k-points) and 17 s (bands at 64 k-points) on 16 vCPUs (AMD EPYC).", "Our DFT code, r²SCAN single point with band energies, 2 runs (20 atoms): 16 s (72 k-points, bands at 4 k-points) and 23 s (45 k-points, bands at 10 k-points) on 4 vCPUs (AMD EPYC).", "Our DFT code, HSE06 single point with band energies (20 atoms, 24 k-points, bands at 4 k-points): 1.8 min on 16 vCPUs (AMD EPYC).", "Our DFT code, r²SCAN DFPT Γ-point phonons, permittivity and Born charges with their ground state (20 atoms, 45 k-points, further k-points of its own for the field's response): 56 s on 16 vCPUs (AMD EPYC).", "pydefect, finite-size charge corrections, 15 runs: 2 to 3 s each on 4 vCPUs (AMD EPYC), summing to 34 s.", "Its runs, timed or not, include those on the perfect crystal, and the semilocal search for the defect's structures."]}}